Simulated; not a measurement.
{"property": "migration barrier of a dopant or an impurity", "host": "SiO2", "host_structure": "α-quartz", "guest": "Sb", "defect": "interstitial Sb", "charge": 3, "unpaired_electrons": 0, "choice_of_charge": "A rough first look in r²SCAN tried the charges +5, +3, +1 and −1, and set aside +5, for which it had no lowest form that held its carriers. This one was taken as the lowest of the rest over part of the gap. It needn't be the stable one at a given Fermi level.", "definition": "The highest point of the lowest path that was found on which the guest can travel without end in at least one direction, counted from the defect's lowest form (a form is a relaxed local minimum), at a fixed charge and spin. As for diffusion in equilibrium, the path needn't pass through that form, though a guest that starts there has to get out of it first. The guest may take a host atom's site while that atom stays beside it (within 3.3 Å for the lowest form, unless the path has a lower one, and about 4.7 Å on the way, or 0.3 Å more in the larger cell). It leaves out the energy to form the defect, and any trapping at others.", "method": "Plane-wave PAW DFT in our DFT code, on the host's r²SCAN lattice, with the supercell fixed and all atoms free. Forms were relaxed from many starts and joined by climbing-image elastic bands, in r²SCAN at 420 eV, in 72 sites with one mean-value k-point. The search then went on from its low forms and hops in 243 sites with the Γ point. In all it took 155 relaxations and 116 bands in r²SCAN. r²SCAN's barrier is from single points on the deciding structures, at 520 eV with one mean-value k-point. HSE06's adds to each of those the change from r²SCAN to HSE06 in the 72-site cell, where both relaxed the forms and the bands. HSE06 had no search of its own. The barrier has no spin polarisation. Single points at 420 eV, with the searches' k-points, then tested the lowest form and the highest saddle against r²SCAN's triplet and, if that lay under 2.5 eV above, against a start with opposite spins. Warnings about magnetism can come from those. A charged cell has a uniform background, and no correction, which would nearly cancel in a barrier. There is no zero-point, thermal, spin–orbit or added dispersion term.", "known_errors": "Against measured barriers of interstitials, r²SCAN missed 13 in covalent semiconductors, mostly silicon, by 0.11 eV on average (at worst 0.75 too low); 5 of H, Li and He in TiO₂, SnO₂ and In₂O₃ by 0.42 eV on average (at worst 1.15 too low); and 10 loosely measured ones, most in nitrides, by 0.43 eV on average (at worst 1.15 too low). HSE06 did about as well. None was of a halogen or in HfO₂, ZrO₂ or Al₂O₃, and a measured barrier can include trapping or be along a harder direction. The search can miss a lower form or path. A second one, with other random starts and twice the effort, moved 3 of 97 barriers by over 0.1 eV. VASP, on the same structures, came within 0.02 eV of 18 r²SCAN barriers of closed-shell defects in hosts with a gap, on average, and 0.11 at worst.", "doubts": ["Some of these results are doubtful; see the notes after them."], "migration_barrier_eV": {"r2SCAN": 0.64, "HSE06": null}, "r2SCAN_barrier_is_for_travel": "along [0 0 1]", "why_null": {"HSE06": "In the smaller cell the highest point of its hop was an end that had to be held in place, so HSE06's change wasn't taken at a saddle."}, "directions": {"about": "These are r²SCAN's as relaxed, and those by extent count from form A. Directions and planes are in the conventional cell, and stand for their equivalents, which together may span more dimensions than one path does. All but the lowest had a lighter search, and so are upper bounds.", "r2SCAN_barriers_by_extent_of_travel_eV": {"along [0 0 1]": 0.64, "in all three dimensions": 1.75}}, "path": {"about": "Structures and energies here are r²SCAN's as relaxed, before the final single points, and energies count from form A. A letter stands for all of a form's copies by symmetry, and a hop may be taken either way. Up to five of the lowest forms are listed, with those on the path. Other atoms than those named may lie well off their sites.", "forms": {"A": {"r2SCAN_energy_eV": 0.0, "is": "Sb between the sites. Nearest to the guest are 1 O at 1.93 Å and 2 O at 2.31 to 2.36 Å."}, "B": {"r2SCAN_energy_eV": 0.16, "is": "Sb between the sites. Nearest to the guest are 1 O at 1.88 Å."}, "C": {"r2SCAN_energy_eV": 0.18, "is": "Sb between the sites. Nearest to the guest are 2 O at 1.93 to 1.96 Å."}, "D": {"r2SCAN_energy_eV": 0.19, "is": "Sb between the sites. Nearest to the guest are 6 O at 2.21 to 2.49 Å."}, "E": {"r2SCAN_energy_eV": 0.39, "is": "Sb between the sites. Nearest to the guest are 1 O at 1.95 Å and 3 O at 2.23 to 2.33 Å."}}, "hops": [{"hop": 1, "between": ["D", "D"], "largest_moves": "Sb by 1.9 Å", "r2SCAN_energies_along_it_eV": [0.19, 0.23, 0.33, 0.52, 0.64, 0.55, 0.38, 0.23, 0.19], "is_the_highest": true}], "a_sequence_of_hops_that_repeats": [1], "at_the_highest_saddle": "Nearest to the guest are 4 O at 2.13 to 2.31 Å and 1 O at 2.58 Å.", "r2SCAN_top_of_the_lowest_path_found_that_passes_through_A_as_relaxed_eV": 0.98}, "r2SCAN_as_relaxed_by_sites_in_the_supercell_eV": {"72": 0.41, "243": 0.64}, "structures": {"about": "The cells are the host's r²SCAN ones. The atoms are those within 4.5 Å of the guest, in Å from it, as r²SCAN relaxed them. The saddle needn't lie beside the lowest form.", "space_group": "P3_221 (154)", "conventional_cell_ang": [[4.921, 0.0, 0.0], [-2.46, 4.262, 0.0], [0.0, 0.0, 5.416]], "supercell_ang": [[-7.381, 12.785, 0.0], [-7.381, -12.785, 0.0], [0.0, 8.523, 16.249]], "lowest_form": ["Sb 0.00 0.00 0.00", "O 0.40 -0.72 1.74", "O -0.73 -2.04 -0.80", "O -0.49 2.30 -0.21", "O 2.10 0.93 0.99", "O -2.15 0.89 1.03", "Si 1.48 0.33 2.43", "O 2.23 -0.36 -1.84", "O 0.61 1.55 -2.44", "O 1.74 -2.57 -0.54", "O -2.44 -0.46 -2.00", "Si -1.97 2.46 0.52", "Si 0.57 2.81 -1.41", "Si 0.32 -3.26 -0.44", "Si -2.25 -1.98 -1.51", "O 0.63 1.52 3.06", "Si 1.50 0.36 -3.13", "O 1.98 2.97 -0.67", "Si 2.89 -1.79 -1.43", "Si 2.90 2.31 0.49", "O 0.53 -0.76 -3.76", "Si -3.22 0.27 2.20", "O -0.01 -3.85 0.97", "O -3.22 -2.44 -0.35", "O -2.32 -0.41 3.33", "O -3.04 2.87 -0.58", "O 2.53 -0.35 3.40", "O -1.88 3.43 1.77", "O -1.76 -2.89 2.78", "O 4.17 -1.52 -0.53", "O -4.16 -0.79 1.46"], "highest_saddle": ["Sb 0.00 0.00 0.00", "O 0.32 2.06 -0.44", "O -1.61 1.18 0.88", "O 1.74 -1.01 1.03", "O 0.63 -1.97 -1.04", "O -1.18 -0.58 -2.22", "Si -1.17 2.65 0.20", "Si -0.89 -2.14 -1.76", "Si 1.78 -2.43 0.09", "O -1.85 -2.39 -0.50", "O 1.50 1.09 -2.50", "O 1.54 1.18 2.45", "O -1.34 -0.42 2.90", "Si -2.51 0.25 2.02", "Si 2.66 0.12 1.94", "Si 1.53 2.46 -1.64", "O -3.23 -0.85 1.12", "O 3.59 0.77 0.82", "O -2.06 2.99 -1.04", "O -0.75 -2.88 2.47", "O 1.24 -3.65 0.92", "Si -3.36 -2.11 0.09", "O 2.89 2.65 -0.86", "O -0.96 3.66 1.37", "Si -2.22 0.08 -3.39", "O 3.45 -0.54 -2.22", "O 3.20 -2.58 -0.56", "Si -0.89 -1.80 3.68", "Si 2.50 0.08 -3.37", "O -3.10 1.17 -2.61", "O -0.88 -3.15 -2.95", "O 1.58 -1.06 -4.03"]}, "notes_on_the_results": {"doubts": ["The lowest form's or the saddle's largest moves, in the smaller cell and then in HSE06, add up to over 0.8 Å, so HSE06's value is less sure."]}, "warnings_in_any_run_including_those_set_aside": {"cutoff_below_recommended": "The cutoff of 420 eV is below the recommended 500 eV.", "neb_end_point": "The last end point has a residual force of 4.23 eV/Å, so the barrier from this end point is underestimated.", "barrier_in_doubt": "The path is highest at an end point, so it has no barrier, to the accuracy of force_tolerance."}, "run_times": ["a first look at one charge, with several r²SCAN relaxations side by side, in our DFT code (73 atoms): 207 s on 16 vCPUs (AMD EPYC).", "a stretch of the search, which is many r²SCAN relaxations and elastic bands, in our DFT code, 5 runs (73 to 244 atoms): 394 to 6,396 s each on 16 vCPUs (AMD EPYC).", "r²SCAN single point, in our DFT code, 2 runs (73 atoms): 14 to 15 s each on 16 vCPUs (AMD EPYC).", "r²SCAN single point, at the higher cutoff and on the finer mesh, in our DFT code, 5 runs (244 atoms): 49 to 80 s each on 16 vCPUs (AMD EPYC).", "relaxations in r²SCAN and then in HSE06, in our DFT code, 3 runs (73 atoms): 62 to 64 s each on 16 vCPUs (AMD EPYC).", "elastic bands in r²SCAN and then in HSE06, with their ends' relaxations, in our DFT code, 2 runs (73 atoms): 280 to 320 s each on 16 vCPUs (AMD EPYC).", "HSE06 single point, in our DFT code (73 atoms): 47 s on 16 vCPUs (AMD EPYC).", "r²SCAN single points that test a closed shell against spin-polarised states, in our DFT code, 3 runs (73 to 244 atoms): 37 to 142 s each on 16 vCPUs (AMD EPYC)."]}